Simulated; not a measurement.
{"material": "GaN with Ca on 8.33% of the cation sites and Hf on 8.33% of the cation sites, stress-free", "series": ["Wurtzites with 4 Ca on cation sites and 4 Hf on cation sites, in a cell of 48 formula units, stress-free: the host changes", "GaN with 4 X on cation sites and 4 Hf on cation sites, in a cell of 48 formula units, stress-free: the element X changes", "GaN with 4 Ca on cation sites and 4 X on cation sites, in a cell of 48 formula units, stress-free: the element X changes", "GaN with n Ca on cation sites and n Hf on cation sites, in a cell of 48 formula units, stress-free: the number n changes"], "method": "Plane-wave PAW DFT in our DFT code, with static nuclei, in a neutral periodic cell of 48 formula units, Ga40Ca4Hf4N48. Structures were searched with the learned potential PET-MAD, which also proposed the steps, and relaxed on r²SCAN+rVV10's forces at the k-point (¼, ¼, ¼). Values in r²SCAN, PBEsol and LDA are each relaxed again in that functional, on its own lattice, and HSE06's are single points on the r²SCAN+rVV10 structures. Energies, gaps and charges are taken on four k-points that include Γ, after a search for lower electronic states, which also tries spin in the main method, and in the others if the gap is narrow. A gap is between the last filled and the first empty level there, a defect's included. The smooth cutoff is centred at 570 eV, or 510 eV in HSE06. The cell's size and c/a are free, and it keeps its hexagonal shape. The cations are in one fixed quasi-random arrangement. Coordinations are Hoppe's effective ones, with their weighted bond lengths. The dopants' and vacancies' sites aren't searched again in the reversed state, so it can differ in energy. Uniform reversal is a climbing elastic band on which the columns of atoms along c are held in step. The atoms are otherwise free. A barrier is its top over the starting state. That top wasn't tested for a second unstable direction, so a lower way may lie beside it. The polarisation is half the charge that a reversal moves along c, by Berry phases. Those phases, and the images' and the reversed state's energies, are at (¼, ¼, ¼). The steepest slope is the field along c at which the band's own path would run downhill throughout. Nothing is relaxed in a field, so it only estimates the intrinsic coercive field. Real films switch by nuclei and moving walls, at lower fields. The free path holds no atoms, and its barrier depends on the cell's size. It was searched with PET-MAD, on which its way between the saddles rests. The other methods have only the saddle that is highest in the main one.", "known_errors": ["The checks against measurements give mean differences, for r²SCAN+rVV10 unless another method is named. Our marks were set beforehand. A value's is in brackets, and changes between compositions or stresses have to be within 50% of their size, with 80% going the right way.", "The polarisation, against the remanent one of AlScN, AlBN, AlYN, AlGdN, GaScN and ZnMgO films: 7% off on 15 values (mark 10%); the changes are 37% off; 6 of 6 go the right way. This met our marks.", "The steepest slope of a uniform reversal's energy against its polarisation, in stress-free cells, against alloy films' coercive fields: 4.0 times as large on 9 values (mark 50%). This missed our marks. In clamped AlScN it's 6 times. Films switch by nuclei and moving walls.", "That slope's relative changes, against those of coercive fields: the changes are 39% off; 12 of 14 go the right way. This met our marks.", "Barriers have no measured values. Other dopants weren't checked, nor the effects of vacancies.", "VASP's r²SCAN+rVV10 differs by 1% on 6 barriers (of 228 meV per formula unit on average).", "In undoped crystals, on 24 barriers (of 409 meV per formula unit on average), the differences from the RPA are 3% for r²SCAN+rVV10, 4% for r²SCAN, 8% for PBEsol, 4% for LDA and 2% for HSE06.", "The free path is searched twice, the second time harder, and the lower sound one is kept. ", "Our DFT code warns that the Berry phases' mesh is coarse, but 2×2×4 k-points changed 7 polarisations by 0.2% at most.", "Another quasi-random arrangement of the dopants changed 12 uniform barriers by 4% on average, and 19 meV per formula unit at most."], "starting_state": {"r²SCAN+rVV10": {"a_A": 3.262, "c_A": 5.223, "c_over_a": 1.601, "mean_u": 0.3818, "least_and_most_buckling_of_a_column_A": [0.33, 0.71], "volume_per_cation_site_A3": 24.07, "by_element": {"Ga": {"coordination": 3.9, "bond_A": 1.953, "bader_charge_e": 1.65}, "Ca": {"coordination": 4.0, "bond_A": 2.264, "bader_charge_e": 1.46}, "Hf": {"coordination": 4.1, "bond_A": 2.057, "bader_charge_e": 2.35}, "N": {"coordination": 3.8, "bond_A": 1.968, "bader_charge_e": -1.69}}}, "gap_eV": {"r²SCAN+rVV10": 2.06, "HSE06": 2.94}}, "uniform_reversal": {"by the layered hexagonal structure": {"motion": "Each buckled layer flattens, and buckles the other way.", "barrier_meV_per_formula_unit": {"r²SCAN+rVV10": 341.0, "r²SCAN": 349.6, "PBEsol": 317.9, "LDA": 326.9, "HSE06": 347.0}, "polarisation_uC_per_cm2": {"r²SCAN+rVV10": 123.5, "r²SCAN": 123.1, "PBEsol": 123.4, "LDA": 125.8}, "steepest_slope_as_a_field_there_and_back_MV_per_cm": {"r²SCAN+rVV10": [31.6, 28.6], "r²SCAN": [32.6, 28.8], "PBEsol": [29.8, 27.0], "LDA": [30.7, 27.7]}, "reversed_state's_energy_meV_per_formula_unit": {"r²SCAN+rVV10": 13.5, "r²SCAN": 13.3, "PBEsol": 12.4, "LDA": 12.9}, "r²SCAN+rVV10": {"anions'_mean_travel_against_the_cations_A": 1.236, "effective_charge_of_an_anion_over_that_travel_e": -3.0, "images": {"charge_switched_uC_per_cm2": [0.0, 5.7, 15.1, 30.5, 54.4, 86.2, 122.7, 157.4, 189.1, 214.1, 230.5, 240.8, 247.1], "energy_meV_per_formula_unit": [0.0, 15.3, 59.7, 129.4, 219.1, 304.8, 341.0, 308.3, 227.0, 137.7, 68.3, 26.7, 13.5], "largest_force_left_eV_per_A": 0.03}}, "top": {"r²SCAN+rVV10": {"a_A": 3.4, "c_A": 4.664, "c_over_a": 1.372, "mean_u": 0.4999, "least_and_most_buckling_of_a_column_A": [-0.02, 0.0], "volume_per_cation_site_A3": 23.35, "by_element": {"Ga": {"coordination": 3.7, "bond_A": 1.968, "bader_charge_e": 1.68}, "Ca": {"coordination": 4.7, "bond_A": 2.263, "bader_charge_e": 1.42}, "Hf": {"coordination": 4.6, "bond_A": 2.095, "bader_charge_e": 2.38}, "N": {"coordination": 3.7, "bond_A": 1.99, "bader_charge_e": -1.71}}}, "gap_eV": {"r²SCAN+rVV10": 1.63, "HSE06": 2.41}}}}, "lowest_free_path_found": {"search": "PET-MAD relaxed 10 paths, towards 1 reversed state. The one that was kept, by its r²SCAN+rVV10 top, began as the route by the layered hexagonal structure, taken by single columns. It has 17 high summits in PET-MAD, of which r²SCAN+rVV10 refined 1.", "barrier_meV_per_formula_unit": {"r²SCAN+rVV10": 93.4, "r²SCAN": 88.5, "PBEsol": 86.6, "LDA": 92.4, "HSE06": 85.0}, "r²SCAN+rVV10": {"barrier_eV_per_cell": 4.48, "barrier_over_the_lowest_uniform_one": 0.27, "columns_at_the_top": {"under a fifth of the way": 9, "on their way": 1, "over four fifths of the way": 14}}, "top": {"r²SCAN+rVV10": {"a_A": 3.28, "c_A": 5.271, "c_over_a": 1.607, "mean_u": 0.521, "least_and_most_buckling_of_a_column_A": [-0.73, 0.7], "volume_per_cation_site_A3": 24.55, "by_element": {"Ga": {"coordination": 3.9, "bond_A": 1.95, "bader_charge_e": 1.65}, "Ca": {"coordination": 4.0, "bond_A": 2.271, "bader_charge_e": 1.46}, "Hf": {"coordination": 4.1, "bond_A": 2.057, "bader_charge_e": 2.35}, "N": {"coordination": 3.7, "bond_A": 1.965, "bader_charge_e": -1.69}}}, "gap_eV": {"r²SCAN+rVV10": 1.99, "HSE06": 2.81}}}, "changes": {"from": "GaN, stress-free", "the barrier to uniform reversal by the layered hexagonal structure, in meV per formula unit": {"r²SCAN+rVV10": -149.2, "r²SCAN": -145.8, "PBEsol": -150.2, "LDA": -160.1, "HSE06": -142.7, "methods_agree_on_the_sign": "yes"}, "the barrier on the lowest free path found, in meV per formula unit": {"r²SCAN+rVV10": -32.8, "r²SCAN": -31.5, "PBEsol": -31.9, "LDA": -34.2, "HSE06": -31.4, "methods_agree_on_the_sign": "yes"}, "the polarisation that reverses by the layered hexagonal structure, in μC/cm²": {"r²SCAN+rVV10": -10.7, "r²SCAN": -10.4, "PBEsol": -10.3, "LDA": -10.8, "methods_agree_on_the_sign": "yes"}}, "r²SCAN+rVV10_structure_at_the_top_by_the_layered_hexagonal_structure": {"cell_A": [[10.2, 0.0, 0.0], [0.0, 11.778, 0.0], [0.0, 0.0, 9.327]], "fractional_positions": {"Ga": "0.0046 0.9994 0.9726; 0.1660 0.2453 0.9726; 0.9990 0.1639 0.2177; 0.1650 0.4116 0.2133; 0.9926 0.9992 0.4682; 0.1574 0.2493 0.4677; 0.9969 0.1666 0.7231; 0.1575 0.4066 0.7241; 0.0051 0.5014 0.9680; 0.1616 0.7566 0.9562; 0.0043 0.6701 0.2207; 0.1635 0.9208 0.2278; 0.9954 0.5003 0.4733; 0.1573 0.7513 0.4848; 0.9970 0.6657 0.7209; 0.1583 0.9239 0.7129; 0.3276 0.9982 0.9715; 0.4956 0.2500 0.9666; 0.3320 0.1689 0.2244; 0.4972 0.4099 0.2168; 0.5045 0.2492 0.4757; 0.3288 0.1618 0.7168; 0.3294 0.4964 0.9554; 0.4999 0.7502 0.9511; 0.4988 0.9230 0.2215; 0.5096 0.7511 0.4912; 0.5052 0.9231 0.7196; 0.8344 0.2533 0.9635; 0.6647 0.1653 0.2151; 0.6736 0.9980 0.4693; 0.8310 0.2460 0.4765; 0.6682 0.1621 0.7264; 0.8411 0.4179 0.7224; 0.6678 0.5022 0.9571; 0.8436 0.7480 0.9676; 0.8373 0.9198 0.2124; 0.6711 0.5004 0.4871; 0.8386 0.7540 0.4738; 0.6828 0.6741 0.7222; 0.8378 0.9185 0.7287", "Ca": "0.3339 0.0026 0.4701; 0.5096 0.4087 0.7281; 0.3311 0.6733 0.7225; 0.6663 0.0004 0.9716", "Hf": "0.3295 0.6690 0.2161; 0.3277 0.4907 0.4785; 0.8343 0.4141 0.2194; 0.6681 0.6704 0.2206", "N": "0.9997 0.0033 0.2188; 0.1616 0.2480 0.2125; 0.9963 0.1647 0.4717; 0.1482 0.4111 0.4621; 0.9963 0.0054 0.7215; 0.1616 0.2453 0.7271; 0.9959 0.1668 0.9686; 0.1665 0.4144 0.9757; 0.0070 0.5051 0.2181; 0.1611 0.7562 0.2180; 0.9978 0.6624 0.4689; 0.1453 0.9089 0.4646; 0.0019 0.4992 0.7225; 0.1437 0.7628 0.7231; 0.0040 0.6632 0.9721; 0.1645 0.9177 0.9763; 0.3313 0.0030 0.2122; 0.4993 0.2476 0.2210; 0.3293 0.1929 0.4675; 0.5121 0.4163 0.4651; 0.3280 0.9968 0.7285; 0.4990 0.2247 0.7207; 0.3317 0.1665 0.9733; 0.4968 0.4208 0.9792; 0.3302 0.4921 0.2315; 0.4991 0.7590 0.2208; 0.3329 0.6697 0.4635; 0.5196 0.9080 0.4728; 0.3135 0.4870 0.7041; 0.5261 0.7573 0.7216; 0.3310 0.6620 0.9789; 0.4802 0.9065 0.9676; 0.6684 0.0001 0.2285; 0.8345 0.2431 0.2230; 0.6680 0.1655 0.4665; 0.8325 0.4157 0.4634; 0.6754 0.0004 0.7123; 0.8322 0.2544 0.7176; 0.6675 0.1894 0.9741; 0.8376 0.4203 0.9782; 0.6586 0.4964 0.2170; 0.8429 0.7536 0.2236; 0.6728 0.6638 0.4626; 0.8349 0.9151 0.4664; 0.6926 0.5138 0.7265; 0.8408 0.7542 0.7175; 0.6708 0.6688 0.9796; 0.8538 0.9056 0.9741"}}, "run_times": ["one route's r²SCAN+rVV10 relaxations and elastic bands in our DFT code, with starts and steps from PET-MAD (96 atoms): 1,992 s on 8 vCPUs (Intel Xeon).", "a search for paths with PET-MAD, and its r²SCAN+rVV10 saddles in our DFT code, 2 runs (96 atoms): 4,107 to 11,041 s each on 8 vCPUs (AMD EPYC, Intel Xeon).", "r²SCAN+rVV10 single points in our DFT code, with a search for lower electronic states and Bader charges (96 atoms): 1,038 s on 8 vCPUs (Intel Xeon).", "the phases, bands and saddle relaxed again in r²SCAN, in our DFT code, with steps from PET-MAD (96 atoms): 607 s on 8 vCPUs (Intel Xeon).", "r²SCAN single points in our DFT code, with a search for lower electronic states (96 atoms): 726 s on 8 vCPUs (Intel Xeon).", "the phases, bands and saddle relaxed again in PBEsol, in our DFT code, with steps from PET-MAD (96 atoms): 482 s on 8 vCPUs (AMD EPYC).", "PBEsol single points in our DFT code, with a search for lower electronic states (96 atoms): 154 s on 8 vCPUs (Intel Xeon).", "the phases, bands and saddle relaxed again in LDA, in our DFT code, with steps from PET-MAD (96 atoms): 377 s on 8 vCPUs (Intel Xeon).", "LDA single points in our DFT code, with a search for lower electronic states (96 atoms): 146 s on 8 vCPUs (Intel Xeon).", "HSE06 single points in our DFT code, with a search for lower electronic states (96 atoms): 1,808 s on 16 vCPUs (AMD EPYC).", "r²SCAN+rVV10 single points in our DFT code, with a search for lower electronic states and Berry phases (96 atoms): 1,167 s on 8 vCPUs (Intel Xeon).", "r²SCAN single points in our DFT code, with a search for lower electronic states and Berry phases (96 atoms): 644 s on 8 vCPUs (AMD EPYC).", "PBEsol single points in our DFT code, with a search for lower electronic states and Berry phases (96 atoms): 276 s on 8 vCPUs (Intel Xeon).", "LDA single points in our DFT code, with a search for lower electronic states and Berry phases (96 atoms): 236 s on 8 vCPUs (Intel Xeon)."]}